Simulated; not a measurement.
{"formula": "SrAu2F8", "space_group": "I422", "property": "band gap", "method": {"name": "HSE06, without phonons or spin–orbit coupling, but for the values that name the coupling", "program": "dft", "known_error": "In our one test on a compound with trivalent Cu, Ag or Au, the mixed-valent AgO, HSE06's gap was a few tenths of an eV narrower than the measured one, though it often overstates other metals' gaps between d levels."}, "notes": ["If this gap lies between the filled and the empty d levels of Au, excitations within that shell can absorb light far below it.", "The change that spin–orbit coupling makes to the gap is from HSE06 made self-consistent with it.", "Coordinates of k are in the reciprocal axes of the conventional cell."], "caution": "The crystal's structure or ground state is in some doubt; see the notes after the results.", "structure": {"cell": {"a": 5.729, "c": 11.086}, "sites": [["Sr", "2a", 0, 0, 0], ["Au", "4d", 0, 0.5, 0.25], ["F", "16k", 0.164, 0.3244, 0.8726]], "relaxed_in": "r²SCAN", "starting_structure": "a calculated one, made by putting other elements into a structure from the Materials Project or the Crystallography Open Database and relaxing it with the learned potential PET-OMat"}, "values": {"band_gap_eV": 4.38, "gap_type": "indirect, but nearly direct", "valence_top_at": "zone-boundary point k = (0, 0, 1)", "conduction_bottom_at": "zone-boundary point k = (0.5, 0.5, 0)", "least_direct_gap_eV": 4.4, "least_direct_gap_at": "zone-boundary point k = (0.5, 0.5, 0)", "band_gap_with_spin_orbit_eV": 4.32, "least_direct_gap_with_spin_orbit_eV": 4.34}, "ground_state": {"method": "r²SCAN", "program": "dft", "energy_above_hull_meV_per_atom": 7, "band_gap_eV": 2.74, "band_gap_with_spin_orbit_eV": 2.65, "magnetic_order": "none"}, "notes_on_the_results": {"notes": ["In hindsight, the test on AgO probably shows no error of HSE06's.", "The remaining notes are on the crystal's structure and ground state.", "The crystal lies 7 meV per atom above another structure of this formula, one built by analogy with a form of BaAu₂F₈, in space group I-4."]}, "run_times": {"this_property": ["HSE06 single point with band energies, 2 runs (11 atoms): 16 s (3×3×3 k-mesh, bands at 2 k-points) and 34 s (75 k-points, bands at 4 k-points) on 16 vCPUs (AMD EPYC).", "HSE06+SOC single point with band energies (11 atoms, 3×3×3 k-mesh, bands at 2 k-points): 91 s on 16 vCPUs (AMD EPYC).", "Together these used 38 vCPU-minutes."]}}